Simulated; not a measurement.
{"formula": "Ba6AuP2", "space_group": "C2/m", "property": "one free layer's structure and bands, and the energy to peel it off the crystal", "method": {"name": "r²SCAN+rVV10", "program": "dft", "known_error": "Layers with moments or a Hubbard U are all but untested against measurement, and in our tests of r²SCAN+rVV10 on others its exfoliation energies lay within the wide scatter of measurements for three crystals and 35% under the one measurement for a fourth, and of gapless layers only graphene has been compared, whose work function it put 0.3 eV too low."}, "notes": ["The layer's values leave out spin–orbit coupling.", "The free layer keeps the order of spins that it has within the crystal, though the crystal as a whole is antiferromagnetic, and no other was tried.", "r²SCAN can give a metal moments that the real one lacks, so the layer's may be false, and so may the bands that it has with them.", "The layer was relaxed with about 14 Å of vacuum between its images, keeping its symmetry, and wasn't tested for distortions or unstable vibrations. Its cell is converged to about 0.3% by its stress, with any steps made between relaxations in fixed cells.", "The space group and the ground state are the bulk crystal's, as are the sizes of the errors in the later notes, though their warnings about the method hold for the layer too.", "The remaining notes are on the crystal's structure and ground state.", "r²SCAN+rVV10 can give a metal moments that are too large, or that the real one lacks, and can choose the wrong order."], "caution": "Some of these results are doubtful; see the notes after them.", "structure": {"free_layer": {"layer_group_in_its_standard_setting": "c2/m11", "cell": {"a": 4.66, "b": 12.548, "gamma": 100.7}, "columns": ["element", "x", "y", "height_Å"], "atoms": [["Ba", 0.8866, 0.7733, -1.732], ["Ba", 0.2208, 0.4416, -1.674], ["Ba", 0.56, 0.12, -1.645], ["Ba", 0.44, 0.88, 1.645], ["Ba", 0.7792, 0.5584, 1.674], ["Ba", 0.1134, 0.2267, 1.732], ["Au", 0.0, 0.0, 0.0], ["P", 0.3296, 0.6591, -0.053], ["P", 0.6704, 0.3409, 0.053]], "relaxed_in": "r²SCAN+rVV10"}, "bulk_crystal": {"cell": {"a": 20.523, "b": 4.665, "c": 9.277, "beta": 102.93}, "sites": [["Ba", "4i", 0.1624, 0, 0.1035], ["Ba", "4i", 0.1745, 0, 0.5766], ["Ba", "4i", 0.4915, 0, 0.7466], ["Au", "2a", 0, 0, 0], ["P", "4i", 0.3347, 0, 0.6603]], "relaxed_in": "r²SCAN+rVV10", "starting_structure": "a calculated one from the Alexandria database"}}, "values": {"exfoliation_energy_meV_per_Å2": 35.1, "exfoliation_energy_meV_per_atom": 222, "layer_band_gap_eV": 0.0, "layer_states_at_fermi_level_per_eV_per_atom": 0.64, "layer_work_function_eV": 2.81, "layer_magnetic_order": "ferromagnetic", "layer_net_moment_μB_per_formula_unit": 0.63, "layer_thickness_between_outermost_nuclei_Å": 3.46, "layer_strain_when_freed_percent": {"least": -0.1, "greatest": 1.1}, "layer_spacing_in_the_crystal_Å": 7.61, "shortest_contact_between_layers_Å": 4.67}, "ground_state": {"method": "r²SCAN+rVV10", "program": "dft", "energy_above_hull_meV_per_atom": 47, "magnetic_order": "antiferromagnetic"}, "notes_on_the_results": {"notes": ["Those differ slightly, which adds to the error of any difference between the runs, and can by itself fail a check.", "The shortest contact between the crystal's layers is Ba–Ba, which may be partly a chemical bond, unlike those in the van der Waals crystals of our tests."]}, "run_times": {"this_property": ["r²SCAN+rVV10 single point, 17 runs (18 atoms, 324 k-points, spin-polarised): 2.1 to 4.8 min each on 16 vCPUs (AMD EPYC), summing to 56 min.", "r²SCAN+rVV10 single point, 3 runs (spin-polarised, cell with vacuum): from 3.9 min (9 atoms, 60 k-points) to 39 min (18 atoms, 36 k-points) on 16 vCPUs (AMD EPYC), summing to 79 min.", "r²SCAN+rVV10 relaxation in a fixed cell, 3 runs (18 atoms, 36 k-points, spin-polarised, cell with vacuum): from 15 min to 51 min (both of those: 5 steps) on 16 vCPUs (AMD EPYC), summing to 86 min.", "r²SCAN+rVV10 relaxation in a fixed cell, 2 runs (18 atoms, 36 k-points, spin-polarised, cell with vacuum, 4 steps): 14 min each on 32 vCPUs (AMD EPYC).", "r²SCAN+rVV10 relaxation in a fixed cell, with its SCF unconverged, 2 runs (18 atoms, 36 k-points, spin-polarised, cell with vacuum): 12 min each on 16 vCPUs (AMD EPYC).", "r²SCAN+rVV10 single point with band energies (9 atoms, 60 k-points, bands at 98 k-points, spin-polarised, cell with vacuum): 15 min on 16 vCPUs (AMD EPYC).", "Together these used 84 vCPU-hours."]}}